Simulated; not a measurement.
{"formula": "PdTiO4", "space_group": "I4_1md", "property": "point defect", "of": {"defect": "F on O's site", "site": ["O", "8b", 0, 0.305, 0.5038]}, "method": {"name": "r²SCAN supercell at one k-point, searched from several starting structures in PBEsol, corrected for its size, and set against HSE06's band edges", "program": "VASP 6.6.1, with our DFT code for the band edges and the permittivity, and pydefect 0.10.1 for the correction"}, "notes": ["Charges from +1 to −1 were calculated, in a supercell of 96 atoms whose images lie 11.0 Å apart. There, at one mean-value k-point, away from Γ, VASP relaxed eleven defect structures with PBEsol, and then, with r²SCAN, the best at each charge that the defect held. A relaxation stops, often at its first step in the second functional, once it is predicted to gain under 4 meV more in the first or 8 meV in the second, and that gain is counted. One that runs out of steps may have up to 50 meV left. The size correction (after Kumagai and Oba) uses a static permittivity of 30 to 51 by axis. Of two sites it is on the one that is lowest at a charge of +1, by 0.26 eV in PBEsol. Its other charges were started only there, and on another site its levels may differ.", "Only the nearest neighbours are listed, so longer bonds may be left out."], "caution": "Some of these results are doubtful; see the notes after them.", "structure": {"cell": {"a": 6.477, "c": 6.044}, "sites": [["Pd", "4a", 0, 0, 0], ["Ti", "4a", 0, 0, 0.4919], ["O", "8b", 0, 0.305, 0.5038], ["O", "8b", 0, 0.306, 0.99]], "relaxed_in": "r²SCAN", "starting_structure": "a calculated one from the Alexandria database"}, "values": {"host_band_gap_eV": 2.16, "stable_charges": [1, 0], "further_charges_may_be_stable": true, "transition_levels": [{"charges": "+1/0", "above_valence_band_eV": null, "below_conduction_band_eV": null}], "formation_energy_with_fermi_level_at_valence_band_top_eV": {"+1": -1.04, "0": null}, "formation_energy_with_fermi_level_in_mid_gap_eV": 0.04, "growth_for_these_energies": {"chemical_potentials_from_elements_at_0_K_eV": {"F": -2.21, "O": -0.14}, "in_equilibrium_with": ["the phases into which the crystal would decompose, in its place", "solid PdO₂ (structure by analogy)", "solid TiO₂ from the Materials Project", "solid Pd₂O₃ from OQMD", "solid TiOF₂ from our own calculations"]}, "unpaired_electrons": {"+1": 0, "0": 1}}, "ground_state": {"method": "r²SCAN", "program": "our DFT code", "energy_above_hull_meV_per_atom": 27, "magnetic_order": "none"}, "notes_on_the_results": {"notes": ["Aligned by the mean electrostatic potential, HSE06's valence-band top lies 0.95 eV below r²SCAN's, and its conduction-band bottom 0.40 eV above r²SCAN's, whose gap is 0.81 eV with the supercell's settings. Unless it is said below, a deep level stays put while those edges move, so its depth changes by that edge's shift.", "It isn't known whether the defect can turn negative.", "At a charge of +1, it has 1 Pd at 2.04 Å and 2 Ti at 2.12 Å, where O had 2 Ti at 1.91 to 1.98 Å and 1 Pd at 1.99 Å. At a charge of 0 the defect has the localised electron. 43% of its orbital is on one Pd, with 13% on one O nearby. The Pd's 5 bonds to O, of 1.95 to 2.00 Å, lengthen by between 0.00 and 0.12 Å, and its bond to F, of 2.04 Å, lengthens by 0.14 Å.", "By these energies the crystal can't form from O₂ at 1000 K and 1 bar (−1.10 eV for O), so, of the growths that its competing phases allow, the one that needs the least of that gas is taken, whether or not it is the best. These energies put the crystal 27 meV per atom above its competing phases of other formulas, which is within the functional's error, so it is taken as level with them, which narrows the chemical potentials' range or fixes them.", "The following capture's numbers are only for information, and aren't settled, since the energy of one of its two charges isn't. At a charge of 0 the defect can capture a hole from the valence-band top, which frees 1.77 eV. The atoms then move, by 1.4 amu^½ Å in mass-weighted distance, and give 0.45 eV to phonons, so the emission peaks at 1.32 eV. Of that relaxation, 0.14 eV is the correction for the cell's size, mostly for the ions' polarisation beyond it. The motion and its forces are only those within the cell. By the forces that set off that motion, the phonons' mean energy is 53 meV, and so the Huang–Rhys factor is 8.5. That makes the band 0.36 eV wide at half its height in the cold, and 0.41 eV at 300 K. The two states' parabolas cross 0.96 eV up, which is the classical barrier to capture without light. Any error in HSE06's gap passes into these energies.", "At a charge of −1 the extra electrons spread widely from each of the search's usual starting structures that settled in PBEsol, whose conduction band lies too low. So four distorted starting structures were relaxed again at a k-point where that band lies 0.32 eV higher. None gave a settled structure with those electrons localised in the gap. A DX centre isn't ruled out.", "At a charge of 0 the electron is loosely trapped. In our tests such ones came out up to 1.1 eV deeper than in HSE06, so that charge's energy and levels aren't settled.", "These numbers aren't settled, and are only for information. With the Fermi level at the valence-band top, the formation energy came out at 0.73 eV at a charge of 0. A localised carrier's energy is from an orbital of the distorted cell without it, and moves with its band edge from r²SCAN to HSE06. Counted from the valence-band top, the runs put the level (+1/0) at 1.77 eV.", "With the Fermi level less than 1.04 eV above the valence-band top its energy is below zero, so it would form until it had pushed the Fermi level back.", "The remaining notes are on the crystal's structure and ground state.", "In our tests on compounds of Rh, Ir, Pd, Pt or Au with oxygen or a halogen, so narrow a gap in r²SCAN was typically 45 to 65% narrower than HSE06's, which may itself be too wide."], "on_the_method": {"known_error": "Twenty donors' levels were 0.15 eV from measured ones on average, but the seven deeper than 0.1 eV were 0.4 off and the worst 1.4; formation energies were 0.5 eV off for Schottky and Frenkel pairs, nearly all in halides, and a like calculation of neutral oxygen vacancies was 0.8 eV off."}}, "run_times": {"this_property": ["Our DFT code, r²SCAN single point (12 atoms, 72 k-points): 9 s on 4 vCPUs (Intel Xeon).", "Our DFT code, HSE06 single point with band energies (12 atoms, 5×5×5 k-mesh, bands at 5 k-points): 54 s on 16 vCPUs (Intel Xeon).", "Our DFT code, r²SCAN single point with band energies (12 atoms, 192 k-points, bands at 4 k-points): 11 s on 4 vCPUs (Intel Xeon).", "Our DFT code, r²SCAN DFPT Γ-point phonons, permittivity and Born charges with their ground state (12 atoms, 192 k-points, further k-points of its own for the field's response): 56 s on 16 vCPUs (Intel Xeon).", "pydefect, finite-size charge corrections, 13 runs: 2 to 3 s each on 4 vCPUs, summing to 28 s.", "Its runs, timed or not, include those on the perfect crystal, and any on an element, but not those behind its hull of competing phases."]}}